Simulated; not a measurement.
{"formula": "CsTmSnCl6", "space_group": "P312", "property": "effective masses", "method": {"name": "r²SCAN+rVV10 without spin–orbit coupling or phonons, as the bare bands' conductivity masses, averaged over each edge's carriers at 300 K", "program": "Our DFT code and BoltzTraP2 26.3.1"}, "notes": ["A carrier's mass is the harmonic mean over directions.", "The distance to the next band is the least at one k-point, among the states within 0.1 eV of the edge.", "Spin–orbit coupling on its heavy atoms can change the masses markedly.", "Real 4f levels, which are left out, can lie within the gap, and then take the place of a band edge.", "Coordinates of k are in the reciprocal axes of the conventional cell.", "The remaining notes are on the crystal's structure and ground state.", "Tm is calculated as trivalent, with its 4f electrons held in the core, so their moment and levels are left out. Its PAW file is pslibrary's, regenerated with an added f projector that was set by agreement with VASP.", "Tm's empty 4f level may really lie below the conduction band, and narrow the gap.", "The gap in r²SCAN+rVV10 is usually too narrow, unless a real 4f level lies inside it.", "With spin–orbit coupling a gap in r²SCAN+rVV10 is usually too narrow, so it needn't be nearer the real one than the gap without.", "The ground state's values with spin–orbit coupling are our DFT code's without it, plus the changes that VASP finds in r²SCAN, since our DFT code can't add it with our PAW files that hold 4f electrons in the core."], "caution": "Some of these results are doubtful; see the notes after them.", "values": {"electron_mass_mₑ": 2.7, "electron_masses_by_direction_mₑ": {"in the ab plane": 2.4, "along c": 3.4}, "electron_density_of_states_mass_mₑ": 2.4, "effective_density_of_conduction_states_at_300_K_per_cm3": 9.5e+19, "conduction_bottom_at": "A", "distance_to_the_next_conduction_band_eV": 0.13, "hole_mass_mₑ": 11, "hole_masses_by_direction_mₑ": {"in the ab plane": 8.2, "along c": 37}, "hole_density_of_states_mass_mₑ": 11, "effective_density_of_valence_states_at_300_K_per_cm3": 9.2e+20, "valence_top_at": "near k = (0.67, −0.33, 0.39)", "distance_to_the_next_valence_band_eV": 1.51}, "structure": {"cell": {"a": 7.164, "c": 7.259}, "sites": [["Cs", "1a", 0, 0, 0], ["Tm", "1d", "1/3", "2/3", 0.5], ["Sn", "1f", "2/3", "1/3", 0.5], ["Cl", "6l", 0.0243, 0.3885, 0.2912]], "relaxed_in": "r²SCAN+rVV10", "starting_structure": "a calculated one from the Alexandria database"}, "ground_state": {"method": "r²SCAN+rVV10", "program": "our DFT code", "energy_above_hull_meV_per_atom": 55, "magnetic_order_without_4f_moments": "none"}, "notes_on_the_results": {"notes": ["The remaining notes are on the crystal's structure and ground state.", "The ground state's band edges weren't searched for again with spin–orbit coupling, so its gap with that may be too wide."], "on_the_method": {"known_error": "We have no test on bands as narrow as its holes', whose masses depend strongly on the functional, and whose real carriers often hop as small polarons."}}, "run_times": {"this_property": ["Our DFT code, r²SCAN+rVV10 single point with band energies, 2 runs (9 atoms, 4×4×4 k-mesh): 12 s (bands at 1 k-point) and 17 s (bands at 33 k-points) on 4 vCPUs (Intel Xeon).", "Our DFT code, r²SCAN+rVV10 single point with band energies, 3 runs (9 atoms, 4×4×4 k-mesh): from 20 s (bands at 163 k-points) to 30 s (bands at 320 k-points) on 16 vCPUs (Intel Xeon), summing to 76 s.", "BoltzTraP2, band interpolation and Boltzmann transport (9 atoms, 4 bands, 160 irreducible k-points): 4 s on 4 vCPUs (AMD EPYC).", "Together these used 22 vCPU-minutes."]}}